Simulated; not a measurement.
{"material": "amorphous SiO₂/largely crystalline HfO₂ with an oxide layer of 50% C and 50% Gd", "family": "dipole layers between amorphous silica and largely crystalline hafnia", "design": {"dopant": "Gd", "codopant": "C", "share": 50}, "added_cations_1e14_per_cm2": {"C": 3.63, "Gd": 3.63}, "method": "Learned potentials made this structure. NEP89 quenched the two films, and PET-MAD relaxed them, and then, with every mass set to 25 u, melted the middle of the stack at 5000 K, held it at 3200 K for 4.5 ps, cooled it to 1400 K in 9 ps and then to 100 K, and relaxed it. r²SCAN in VASP at 420 eV (PAW, Γ point, dipole correction) then relaxed it for up to 12 steps, towards 0.12 eV/Å. Atoms tagged 0 stayed where the potentials put them, and those tagged 2 moved as one body. A threshold shift is the vacuum step of a blank, which is the same stack with a layer of HfO₂, less this stack's. The learned potential is poor for open 4f shells, so it melted Y in place of Gd, and only the DFT relaxation tells the two apart. There Gd is trivalent, with its 4f electrons held in the core, so their levels are left out of the gap. In trials with C alone, no chain of bonds joined the silica to the hafnia in 12 of 16 cells. The shift of such a cell is that of two separate faces with the oxide between them, and not of a bonded gate stack. About half of the carbon was free CO₂. Our DFT code has no PAW file of Eu, Gd or Yb with 4f in the core, so VASP calculated these cells. The undoped ones are our DFT code's.", "check_against_measurements": "This method missed its check: for six elements, differences between mean shifts were 0.32 V off, where 0.25 was allowed and predicting no change gives 0.44. That supports a large change's direction, and not its size. The other quantities are unchecked. No measured shift was compared for C. Measured with Gd alone, in other stacks: about −0.35 V from a cap of unknown dose, though +0.11 V without the gate's silicon overlayer (Caraveo-Frescas et al., Applied Physics Letters, 2012).", "limits": "There is no silicon channel, gate metal or fixed charge, and the layer was put at the interface by hand. The potentials have no explicit long-range electrostatics. PET-MAD's energies favour large dipoles more than r²SCAN's do, so it probably exaggerates differences between layers. The slab's free faces can set its gap. The melt's height is fixed by an assumed volume for each oxide, which the added thickness mostly repeats.", "note": "This is one small glass. Its step scatters from glass to glass by 0.6 to 1.2 V, depending on the layer, so only the mean of many is a prediction. A state's shares are of its weight inside VASP's PAW spheres, and another division would give other shares.", "zero_of_the_shifts": "The blank only adds HfO₂ to HfO₂, which should shift nothing, yet its vacuum step lies 0.26 ± 0.05 V from that of the stack with no layer, for an unknown cause. So the zero of these shifts is unsure by about that much, and those from the blank were mostly more negative than the measured ones.", "threshold_shift_of_all_cells_V": {"mean": -0.53, "standard_error": 0.09, "cells": 125, "mean_from_the_stack_with_no_layer": -0.276}, "r2SCAN": {"vacuum_step_hafnia_less_silica_eV": -1.714, "slab_gap_eV": 3.554, "highest_filled_state_shares": {"O": 0.94, "Si": 0.0, "Hf": 0.0, "C": 0.0, "Gd": 0.05}, "lowest_empty_state_shares": {"O": 0.13, "Si": 0.0, "Hf": 0.85, "C": 0.0, "Gd": 0.02}, "threshold_shift_V": 0.097, "largest_force_left_eV_per_angstrom": 0.283, "dopants": {"C": {"effective_coordination_number": 2.7, "oxygen_bond_angstrom": 1.259, "share_of_its_oxygens_on_Si": 0.18, "share_of_its_oxygens_on_Hf": 0.55}, "Gd": {"effective_coordination_number": 5.69, "oxygen_bond_angstrom": 2.312, "share_of_its_oxygens_on_Si": 0.24, "share_of_its_oxygens_on_Hf": 0.76}}, "Si_O_Si_bridges": 43, "oxygens_on_one_Si": 10, "O_O_bonds": 0}, "structure_from_the_learned_potentials": {"cell_angstrom": [10.5, 10.5, 30.0], "elements": "O O O O Si O Si O O O O O Si O O Si Si Si O Si Si O O O Si O Si O O Si O O O Si O O O O O Si Si O O Si O O O O O Si Si O O O O O O Si Si O Si O O O Si Si O O Si O O Si O O Hf Hf O O O O O O O O O Hf Hf O Hf O Hf Hf Hf Hf O O Hf O Hf O O O O O O O O Hf Hf O Hf Hf Hf O O O Hf O O O O O O Hf O Hf O O O O O O Hf Hf O O O Hf O O O O Hf Hf O O O O O C O C O O O O Gd O O O Gd Gd Gd C O C", "tags": "1011000011011110101110010000111011011111000100010111010000001110010100101121121211222112121112222122121112122222112222212112111112122121111222121111111111111111111111", "positions_angstrom": [[7.6, 0.488, 14.29], [8.443, 6.073, 7.967], [1.752, 2.861, 16.04], [4.922, 9.975, 11.864], [9.724, 2.888, 8.448], [2.887, 0.908, 8.153], [4.263, 3.494, 7.12], [10.034, 6.24, 5.957], [0.537, 9.422, 10.331], [1.065, 0.989, 11.914], [4.219, 4.968, 6.454], [0.039, 6.254, 10.4], [3.649, 1.757, 9.336], [5.344, 5.521, 10.099], [2.659, 5.645, 10.55], [7.697, 0.242, 5.978], [1.791, 2.422, 11.767], [8.454, 5.959, 6.334], [6.877, 1.263, 11.301], [4.67, 8.403, 12.16], [3.336, 7.497, 14.834], [3.634, 6.554, 8.315], [2.22, 6.694, 6.151], [0.971, 3.7, 11.112], [1.938, 1.7, 7.066], [7.77, 4.581, 5.743], [6.352, 8.117, 6.237], [4.83, 7.526, 6.093], [8.033, 6.064, 10.372], [5.841, 0.198, 10.735], [7.11, 3.716, 10.733], [3.028, 2.708, 6.364], [8.908, 8.712, 9.024], [9.292, 5.775, 9.382], [8.655, 2.882, 7.261], [9.011, 2.108, 9.749], [9.737, 1.666, 14.736], [3.61, 8.074, 13.309], [3.001, 2.053, 10.759], [7.998, 2.387, 11.023], [7.491, 9.409, 8.621], [9.236, 10.458, 5.534], [0.541, 7.594, 8.052], [0.309, 10.042, 11.873], [6.641, 9.567, 5.505], [3.904, 3.24, 8.713], [10.012, 4.357, 9.083], [6.729, 9.58, 10.007], [6.643, 8.289, 7.82], [3.949, 6.358, 9.904], [6.736, 5.259, 10.859], [0.736, 8.852, 12.845], [7.672, 0.173, 7.612], [9.321, 0.006, 12.377], [0.144, 10.117, 7.819], [0.609, 8.67, 5.65], [5.844, 3.1, 6.949], [0.024, 8.908, 8.9], [0.727, 7.261, 6.451], [7.322, 1.73, 5.426], [1.186, 5.334, 11.18], [8.115, 7.103, 13.485], [4.25, 7.722, 10.753], [1.306, 0.767, 5.894], [0.179, 10.134, 6.189], [8.813, 1.161, 13.465], [0.671, 2.4, 7.867], [1.194, 5.72, 12.78], [3.73, 6.478, 6.718], [7.495, 7.1, 5.691], [4.979, 0.904, 9.58], [7.357, 3.101, 6.332], [1.2, 0.806, 16.731], [3.03, 9.517, 17.822], [7.439, 7.155, 24.146], [4.816, 3.667, 20.085], [6.562, 6.654, 16.658], [8.587, 1.905, 24.574], [4.926, 8.994, 20.974], [8.913, 3.656, 22.761], [0.913, 7.528, 18.684], [1.716, 0.152, 19.804], [3.336, 5.402, 24.572], [0.939, 3.652, 22.568], [0.9, 8.904, 24.527], [3.419, 0.805, 19.136], [8.667, 2.692, 19.144], [8.588, 8.903, 24.574], [10.31, 0.076, 20.208], [6.187, 3.657, 22.562], [4.856, 8.758, 17.527], [6.393, 0.002, 20.427], [1.389, 6.857, 20.514], [7.439, 3.655, 24.148], [3.342, 8.909, 24.57], [6.146, 8.906, 24.515], [4.778, 8.907, 23.041], [6.854, 3.473, 19.606], [10.03, 8.906, 23.052], [3.342, 1.906, 24.57], [8.636, 7.282, 17.117], [3.658, 3.655, 22.753], [7.362, 8.718, 20.137], [2.426, 5.273, 20.324], [4.83, 7.294, 18.763], [3.663, 7.156, 22.761], [5.018, 5.447, 20.968], [4.778, 1.907, 23.041], [7.442, 0.154, 24.147], [0.898, 1.907, 24.529], [10.03, 1.906, 23.053], [2.192, 3.654, 24.151], [1.079, 9.068, 17.23], [3.164, 1.707, 17.311], [8.911, 7.158, 22.756], [6.142, 5.406, 24.518], [2.192, 7.155, 24.152], [6.189, 7.154, 22.56], [0.941, 7.158, 22.567], [10.356, 5.628, 20.742], [3.662, 0.158, 22.754], [2.86, 2.711, 19.835], [7.359, 6.214, 19.441], [2.196, 0.155, 24.153], [9.958, 9.714, 18.416], [5.89, 7.249, 20.44], [5.33, 10.478, 18.657], [4.934, 1.608, 20.693], [10.214, 2.104, 20.836], [0.894, 5.41, 24.519], [1.891, 7.903, 15.502], [8.584, 5.408, 24.571], [4.776, 5.405, 23.043], [6.692, 5.009, 18.01], [6.146, 1.908, 24.515], [10.212, 8.726, 20.949], [0.098, 3.454, 18.68], [1.157, 3.661, 20.319], [8.361, 4.177, 17.56], [8.915, 0.155, 22.762], [0.94, 0.154, 22.572], [6.19, 0.154, 22.561], [1.93, 4.558, 14.342], [10.026, 5.408, 23.047], [8.68, 2.506, 12.489], [6.211, 7.952, 12.721], [6.624, 5.769, 12.456], [0.257, 5.065, 15.205], [4.868, 4.245, 18.242], [2.044, 1.769, 16.678], [5.217, 3.432, 13.606], [5.982, 3.693, 14.426], [3.354, 5.867, 14.742], [10.164, 9.033, 15.776], [2.275, 2.987, 13.194], [6.744, 3.961, 15.269], [9.089, 7.604, 19.309], [7.028, 8.819, 16.888], [4.482, 8.172, 15.715], [8.169, 0.845, 20.009], [0.003, 7.477, 14.227], [9.969, 3.268, 16.289], [8.632, 0.024, 16.132], [7.434, 7.568, 16.859], [8.779, 1.678, 17.491], [7.041, 6.963, 12.905]]}, "structure_after_r2SCAN": {"cell_angstrom": [10.5, 10.5, 30.0], "elements": "O O O O Si O Si O O O O O Si O O Si Si Si O Si Si O O O Si O Si O O Si O O O Si O O O O O Si Si O O Si O O O O O Si Si O O O O O O Si Si O Si O O O Si Si O O Si O O Si O O Hf Hf O O O O O O O O O Hf Hf O Hf O Hf Hf Hf Hf O O Hf O Hf O O O O O O O O Hf Hf O Hf Hf Hf O O O Hf O O O O O O Hf O Hf O O O O O O Hf Hf O O O Hf O O O O Hf Hf O O O O O C O C O O O O Gd O O O Gd Gd Gd C O C", "tags": "1011000011011110101110010000111011011111000100010111010000001110010100101121121211222112121112222122121112122222112222212112111112122121111222121111111111111111111111", "positions_angstrom": [[7.613, 0.585, 14.22], [8.443, 6.073, 7.967], [2.223, 2.991, 15.821], [4.922, 10.014, 11.805], [9.724, 2.888, 8.448], [2.887, 0.908, 8.153], [4.263, 3.494, 7.12], [10.034, 6.24, 5.957], [0.577, 9.41, 10.304], [1.04, 0.981, 11.874], [4.219, 4.968, 6.454], [0.092, 6.242, 10.369], [3.681, 1.744, 9.311], [5.389, 5.487, 10.018], [2.737, 5.637, 10.543], [7.697, 0.242, 5.978], [1.809, 2.386, 11.704], [8.454, 5.959, 6.334], [6.892, 1.3, 11.29], [4.728, 8.425, 12.033], [3.517, 7.45, 14.625], [3.634, 6.554, 8.315], [2.22, 6.694, 6.151], [1.033, 3.684, 11.037], [1.938, 1.7, 7.066], [7.77, 4.581, 5.743], [6.352, 8.117, 6.237], [4.83, 7.526, 6.093], [8.07, 6.095, 10.376], [5.868, 0.237, 10.704], [7.175, 3.732, 10.67], [3.028, 2.708, 6.364], [8.911, 8.711, 9.022], [9.315, 5.786, 9.372], [8.655, 2.882, 7.261], [9.037, 2.077, 9.723], [9.91, 1.508, 14.551], [3.607, 8.041, 13.099], [3.03, 1.965, 10.738], [8.031, 2.395, 10.98], [7.491, 9.409, 8.621], [9.236, 10.458, 5.534], [0.541, 7.594, 8.052], [0.318, 10.01, 11.836], [6.641, 9.567, 5.505], [3.904, 3.24, 8.713], [10.012, 4.357, 9.083], [6.754, 9.599, 10.013], [6.643, 8.289, 7.82], [4.007, 6.349, 9.867], [6.769, 5.263, 10.809], [0.742, 8.817, 12.795], [7.672, 0.173, 7.612], [9.297, -0.037, 12.26], [0.144, 10.117, 7.819], [0.609, 8.67, 5.65], [5.844, 3.1, 6.949], [0.024, 8.908, 8.9], [0.727, 7.261, 6.451], [7.322, 1.73, 5.426], [1.25, 5.32, 11.124], [8.141, 7.077, 13.4], [4.359, 7.745, 10.62], [1.306, 0.767, 5.894], [0.179, 10.134, 6.189], [8.855, 1.134, 13.349], [0.671, 2.4, 7.867], [1.286, 5.704, 12.715], [3.73, 6.478, 6.718], [7.495, 7.1, 5.691], [5.044, 0.935, 9.517], [7.357, 3.101, 6.332], [1.519, 0.964, 16.437], [3.365, 9.489, 17.426], [7.697, 7.033, 23.667], [4.99, 3.553, 19.663], [6.847, 6.372, 16.107], [8.845, 1.783, 24.095], [5.15, 8.87, 20.494], [9.171, 3.534, 22.282], [1.175, 7.482, 18.268], [1.815, 0.019, 19.119], [3.594, 5.28, 24.092], [1.197, 3.53, 22.089], [1.158, 8.782, 24.047], [3.666, 0.663, 18.725], [8.89, 2.66, 18.851], [8.846, 8.781, 24.095], [10.451, -0.042, 19.761], [6.445, 3.535, 22.082], [5.171, 8.704, 17.134], [6.633, -0.129, 19.991], [1.59, 6.747, 20.067], [7.697, 3.533, 23.668], [3.6, 8.787, 24.091], [6.404, 8.784, 24.036], [5.036, 8.785, 22.562], [6.997, 3.364, 19.157], [10.288, 8.784, 22.573], [3.599, 1.784, 24.091], [8.964, 7.023, 16.412], [3.916, 3.533, 22.274], [7.598, 8.592, 19.711], [2.655, 5.165, 19.906], [5.059, 7.207, 18.298], [3.921, 7.034, 22.282], [5.259, 5.339, 20.511], [5.036, 1.785, 22.561], [7.7, 0.032, 23.668], [1.155, 1.785, 24.05], [10.288, 1.784, 22.574], [2.45, 3.532, 23.672], [1.369, 9.113, 16.986], [3.606, 1.642, 16.936], [9.169, 7.036, 22.276], [6.4, 5.284, 24.039], [2.45, 7.033, 23.672], [6.447, 7.032, 22.08], [1.199, 7.036, 22.088], [10.577, 5.513, 20.304], [3.92, 0.036, 22.275], [3.055, 2.541, 19.424], [7.516, 6.096, 18.847], [2.454, 0.033, 23.673], [10.037, 9.554, 18.035], [6.132, 7.109, 19.948], [5.642, 10.428, 18.205], [5.151, 1.469, 20.262], [10.47, 1.987, 20.403], [1.152, 5.288, 24.04], [2.129, 7.843, 15.396], [8.842, 5.286, 24.091], [5.033, 5.283, 22.564], [6.838, 4.768, 17.504], [6.404, 1.786, 24.035], [10.467, 8.598, 20.487], [0.311, 3.453, 18.338], [1.416, 3.561, 19.917], [8.57, 3.977, 17.197], [9.172, 0.033, 22.282], [1.198, 0.032, 22.092], [6.447, 0.032, 22.082], [2.14, 4.559, 14.217], [10.284, 5.286, 22.567], [8.753, 2.513, 12.426], [6.26, 7.982, 12.618], [6.591, 5.774, 12.395], [0.494, 5.029, 15.11], [4.978, 4.157, 17.858], [2.455, 1.84, 16.378], [5.253, 2.935, 13.569], [5.87, 3.232, 14.504], [3.607, 5.826, 14.545], [10.481, 9.116, 15.552], [2.348, 2.963, 13.102], [6.497, 3.55, 15.45], [9.3, 7.468, 18.75], [7.314, 8.52, 16.585], [4.773, 8.126, 15.347], [8.372, 0.781, 19.688], [0.081, 7.355, 14.19], [10.325, 3.096, 16.072], [8.788, -0.1, 15.974], [7.717, 7.279, 16.323], [9.183, 1.52, 17.343], [7.055, 6.963, 12.827]]}, "run_times": ["melt and quench of 2 cells with the learned potential PET-MAD, 64 runs (166 atoms): 3,452 to 7,091 s each on 4 vCPUs (AMD EPYC).", "r²SCAN relaxation in VASP, 126 runs (166 atoms): 1,033 to 8,499 s each on 16 vCPUs (AMD EPYC, Intel Xeon).", "HSE06 single point in VASP, 4 runs (166 atoms): 1,476 to 3,916 s each on 16 vCPUs (AMD EPYC)."]}